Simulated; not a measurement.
{"formula": "CoRu7", "space_group": "P-6m2", "property": "Bader charges", "method": {"name": "r²SCAN, with Bader's analysis of the density", "program": "our DFT code", "known_error": "In our tests on over 100 crystals, our DFT code's and VASP's mean charges of an element differed by 0.01 e in the median, and by about 0.3 e at most, in perchlorates, where our DFT code's match a calculation with all the electrons."}, "notes": ["A Bader charge is not an oxidation state: in a salt it's usually smaller, and in an alloy it also counts how the atoms share the space.", "Our own script averages the atoms' charges, and gives any maximum of the density on a bond between two like atoms of a non-metal or metalloid to those atoms.", "Electrons between the atoms, as in an electride, count as an atom's unless the density has a maximum there.", "The remaining notes are on the crystal's structure and ground state.", "r²SCAN puts the magnetic metals Cr, Fe and Co too low in energy beside many of their compounds, so one that has been made can seem unstable, most of all where that element is among its competing phases.", "r²SCAN can give a metal moments that are too large, or that the real one lacks, and can choose the wrong order."], "caution": "The crystal's structure or ground state is in some doubt; see the notes after the results.", "values": {"mean_charges_e": {"Co": 0.19, "Ru": -0.03}, "mean_basin_volumes_Å3": {"Co": 10.3, "Ru": 13.6}}, "structure": {"cell": {"a": 5.368, "c": 4.224}, "sites": [["Co", "1a", 0, 0, 0], ["Ru", "1d", "1/3", "2/3", 0.5], ["Ru", "3j", 0.5001, 0.4999, 0], ["Ru", "3k", 0.838, 0.162, 0.5]], "relaxed_in": "r²SCAN", "starting_structure": "an ordered model of a disordered alloy, made by putting other elements into a structure from the Materials Project or the Crystallography Open Database and relaxing it with the learned potential PET-OMat"}, "ground_state": {"method": "r²SCAN", "program": "our DFT code", "energy_above_hull_meV_per_atom": 77, "magnetic_order": "antiferromagnetic"}, "notes_on_the_results": {"notes": ["The remaining notes are on the crystal's structure and ground state.", "A non-collinear magnetic order, of which none was calculated, is likely to be lower."]}, "run_times": {"this_property": ["Our DFT code, r²SCAN single point with Bader charges (16 atoms, 432 k-points, spin-polarised): 2.0 min on 16 vCPUs (Intel Xeon)."]}}